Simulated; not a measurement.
{"kind": "the pinning of a ferroelectric domain wall by a point defect", "material": "HfO₂", "phase": "the polar orthorhombic phase (Pca2₁), with its long axis a, its polar and spacer layers of oxygen stacked along b, and its polar axis c. Its non-polar parent is taken as the cubic fluorite", "condition": "on its own relaxed lattice", "wall": "head-to-tail 90° wall on (011), a twin that exchanges b and c, by the operation (a,c,b)", "domains": "B is A under the operation (a,c,b) about a cation's site of the cubic fluorite. The tetragonal pattern is the oxygen columns' alternating shift along a.", "route": "As the wall moves, each oxygen stays within its own tetrahedron of cations.", "defect": "a proton bound to O, with a charge of +1", "site": "at (0.25, 0.75, 0.75) of the non-polar parent's cell. The oxygen's site has 3 cation neighbours in A and 3 in B", "method": "Plane-wave PAW DFT at 0 K, with no applied field and no zero-point energy, in our DFT code, whose builds are named with the runs below. The main method is r²SCAN+rVV10, on whose forces the structures were relaxed. The periodic cell has 264 sites and two walls, and is 39 Å long. Its vectors are held at the clean cell's, midway through a step. The defect repeats every 8.8 Å along the wall, one to 74 Å², and every energy is for that area. A uniform background balances its charge, with no correction. Its images make a charged sheet, whose field can attract a wall that is more polarisable than a domain. One wall was put at 4 places, 3.6 Å apart. At each, the defect began on its own site, wherever the switching had carried that, and its diffusion wasn't searched. Deep in a domain the defect lies 11.3 Å or more from either wall. Each time DFT relaxed it, the learned potential PET-MAD then relaxed 11 shaken copies, and DFT tried the lowest other forms that it found, and those from the wall's other places, if any. PET-MAD also relaxed up to 14 starts each time with one nearby oxygen moved by about 1 Å. DFT tried up to three low forms from those, and any like forms from the other places, short of a hop, which lowered none of the structures. Switching carries the defect along, and a wall that leaves it behind wasn't calculated. A wall's stated distance leaves out any slide or lean of under a fifth of a step. At its lowest place, the host's moves and any empty site count from a clean cell whose wall lies only about there, which can shift them by 0.1 Å or more. A climbing elastic band joins each place to the next. It began on the clean wall's path, and on another too where PET-MAD found a lower one from other orders of the moving rows. The values in r²SCAN, PBEsol, LDA and HSE06 are single points on the main method's structures, stretched to each one's own lattice, which tend to agree better than separate relaxations would. Our DFT code's energies are on a shifted 2×2×1 k-mesh, at a cutoff of 540 eV (510 in HSE06). Its search for lower electronic states was on for each of those points, which were closed shells, without spin.", "numerical_checks": "For 55 cases in AlN, GaN and ZnO, a cell of 1.5 or 2 times the area, with longer columns, changed 54 bindings by 0.012 eV on average (7% of their mean size, and 0.15 eV at most, though some under 0.04 eV rose by half or more), and one by 0.22 eV, or 46% (GaN's N vacancy with a charge of +3, which took another form in the wider cell). But the barrier through the defect, less the clean wall's, fell in 46 of the 47 that have one, on average by about 100% of its mean size, and in nine enough to change its sign. For three defects in PbTiO₃, at 2.25 times the area, those two changes were 27% and 87%. For six at HfO₂'s Pbca wall, at twice the area, they were 7% and 104%, and for a charged vacancy the second changed sign. At another of HfO₂'s (010) walls three bindings fell by 8 to 38%, most for a charged vacancy that had held the wall partway through a step. So barriers, and such bindings, hold only for the cell that is named. Other walls of fluorites, and the niobates, hadn't been compared so. In 16 cases VASP's bindings on the same structures differed by 4% on average. Three times as many shaken copies changed none of 15 defects in AlN, HfO₂ and PbTiO₃ by over 1 meV, but shakes can miss a lower form altogether. Only fluorites can have had such starts, and the method says if they did. ", "series": ["The head-to-tail 90° wall on (011), a twin that exchanges b and c, by the operation (a,c,b), moving so that each oxygen stays within its own tetrahedron of cations, in HfO₂, on its own relaxed lattice, with a defect at (0.25, 0.75, 0.75) of the non-polar parent's cell, in a supercell of 264 sites, changing the defect", "The head-to-tail 90° wall on (011), a twin that exchanges b and c, by the operation (a,c,b), moving so that each oxygen stays within its own tetrahedron of cations, with a proton bound to O, with a charge of +1, at (0.25, 0.75, 0.75) of the non-polar parent's cell, in a supercell of 264 sites, changing the crystal"], "lab_check": "No measured wall energy, barrier or binding energy was found for HfO₂ or ZrO₂, so these values are unchecked. Of the first twelve 180° walls calculated in Hf₀.₅Zr₀.₅O₂, the main method's lowest is the one that is locally Pbca, which is the one that has been imaged (PMC8814215). That is a weak test, since earlier calculations agree. A preprint's line scans find more La at two of HfO₂'s walls than in the domains (arXiv:2603.15041), and our mark, set beforehand, was that La paired with a vacancy binds by over 0.05 eV at more than half of the walls. It does so at four of the six that were calculated, one of them by only 0.07 eV, and the other two give no binding, since the vacancy hops. That too is weak, as it tests only a sign, and our rule for telling a hop was settled after those runs.", "doubts": ["Some of these results are doubtful; see the notes after them."], "frame": "The wall lies in the xy plane, with the domain A above it and B below, and a step moves it upwards, so that B grows. From the non-polar parent, A's cations are shifted against its anions towards +x, and B's towards −x, and at a 90° wall both towards +z as well. A row is a line of atoms along x.", "meanings": "The binding energy is how far the lowest of the wall's places lies below the defect deep in the domain that it prefers. It's about zero or negative for a defect that repels the wall. It's counted from the named site, and another may be far lower even in a domain. The highest climb is the largest rise from any place to a later one as the wall passes, where steps beyond those calculated are taken to have the clean barrier.", "binding_energy_eV": {"r²SCAN+rVV10": 0.294, "r²SCAN": 0.271, "PBEsol": 0.299, "LDA": 0.339, "HSE06": 0.266}, "energy_deep_in_B_less_that_deep_in_A_eV": {"r²SCAN+rVV10": 0.0, "r²SCAN": 0.003, "PBEsol": 0.002, "LDA": -0.001, "HSE06": 0.004}, "clean_wall's_barrier_eV": {"r²SCAN+rVV10": 0.069, "r²SCAN": 0.064, "PBEsol": 0.079, "LDA": 0.088, "HSE06": 0.06}, "highest_climb_to_pass_the_defect_upwards_and_downwards_eV": {"r²SCAN+rVV10": [0.406, 0.664], "r²SCAN": [0.394, 0.635], "PBEsol": [0.379, 0.613], "LDA": [0.427, 0.644], "HSE06": [0.383, 0.616]}, "agreement": "The methods agree on the sign of the defect's binding energy to the wall, and span 22% of the largest value. The methods agree on the sign of the highest climb to pass the defect, in the harder direction, less the clean wall's barrier, and span 10% of the largest value.", "as_the_wall_passes": {"states": ["defect deep in A", "wall 4.2 Å below the proton's anion", "top of band 1", "wall 1.2 Å above the proton's anion", "top of band 2", "wall 6.5 Å above the proton's anion", "defect deep in B"], "energies_eV": {"r²SCAN+rVV10": [0.0, -0.035, 0.37, -0.294, 0.029, 0.008, 0.0], "r²SCAN": [0.0, -0.03, 0.365, -0.271, 0.01, -0.005, 0.003], "PBEsol": [0.0, -0.03, 0.314, -0.299, 0.019, -0.006, 0.002], "LDA": [0.0, -0.033, 0.304, -0.34, 0.04, 0.006, -0.001], "HSE06": [0.0, -0.033, 0.35, -0.266, 0.008, -0.003, 0.004]}}, "in_r²SCAN+rVV10": {"clean_wall_energy_mJ_per_m2": 348, "single_domain": {"lattice_Å": {"a": 5.231, "b": 5.018, "c": 5.043}, "change_of_polarisation_as_the_wall_passes_by_Berry_phases_µC_per_cm2": 76.6}, "deep_in_A": {"a proton bound to O": {"distances_to_the_nearest_counter_ions_Å": [0.97, 1.96], "Bader_charge": 0.57}, "furthest_move_of_a_host_atom": "Hf, by 0.17 Å"}, "deep_in_B": {"a proton bound to O": {"distances_to_the_nearest_counter_ions_Å": [0.97, 1.96], "Bader_charge": 0.57}, "furthest_move_of_a_host_atom": "Hf, by 0.17 Å"}, "at_the_lowest_of_the_wall's_places": {"a proton bound to O": {"distances_to_the_nearest_counter_ions_Å": [1.0, 1.6], "Bader_charge": 0.6}, "furthest_move_of_a_host_atom": "O, by 0.34 Å"}}, "from_the_last_filled_level_to_the_first_empty_one_on_the_k-mesh_deep_in_A_deep_in_B_and_at_the_lowest_place_eV": {"about": "The charged sheet bends the bands across this cell, which can narrow these by 1 eV or more, and in a squat cell its images can widen them. So they're neither the crystal's gap nor a lone defect's level.", "r²SCAN+rVV10": [4.7, 4.72, 4.63], "HSE06": [5.8, 5.81, 5.73], "with_the_walls_and_no_defect": {"r²SCAN+rVV10": 4.98, "HSE06": 6.11}}, "structure_in_r²SCAN+rVV10": {"about": "The atoms within 3.9 Å of the defect at the lowest of the wall's places, in Å from it.", "atoms": ["H 0.000 0.000 0.000", "O -0.688 0.655 -0.313", "O 0.489 -0.917 1.212", "Hf -1.139 0.104 1.951", "O -1.207 -1.927 -0.674", "O 0.264 1.711 1.722", "Hf -1.441 -0.315 -2.046", "O 2.299 1.038 0.037", "O 0.599 -0.876 -2.380", "Hf 0.635 2.571 -0.083", "Hf 0.568 -2.740 -0.071", "O 2.316 -1.565 -0.194", "O 1.132 1.802 -2.044", "Hf 2.312 0.050 -1.837", "Hf 2.424 -0.231 1.687", "O -2.739 -1.145 1.504", "O -1.210 3.241 -0.606", "O -2.765 1.467 1.658", "O -2.926 1.262 -1.695", "O -0.913 -1.500 3.391", "O -1.161 1.099 -3.537"]}, "notes_on_the_results": {"doubts": ["The potential steps by 0.10 V at the wall, and the periodic cell distorts that, which can move this charged defect's energies by about 0.05 eV.", "At 2 of its places the flat wall was no minimum, and all or part of it moved with no barrier.", "At its lowest place the wall is partway through a step. Holding it there costs more for a larger area, so the binding depends on the defects' spacing."]}, "run_times": ["r²SCAN+rVV10 relaxation of the unit cell in our DFT code, with starts or steps proposed by the learned potential PET-MAD, and its Berry phases (12 atoms): 73 s on 8 vCPUs (AMD EPYC).", "r²SCAN+rVV10 relaxations and elastic bands of a clean wall in our DFT code, with starts or steps proposed by the learned potential PET-MAD (132 atoms): 3,622 s on 8 vCPUs (AMD EPYC).", "r²SCAN+rVV10 single points in our DFT code, with a search for lower electronic states (132 atoms): 1,053 s on 8 vCPUs (AMD EPYC).", "r²SCAN+rVV10 relaxations and elastic bands of the clean wall in the defect's cell, in our DFT code, with starts or steps proposed by the learned potential PET-MAD (264 atoms): 4,125 s on 32 vCPUs (AMD EPYC).", "r²SCAN+rVV10 relaxations of the defect with the wall at one place, in our DFT code, with starts or steps proposed by the learned potential PET-MAD, 6 runs (265 atoms): 587 to 3,358 s each on 16 vCPUs (AMD EPYC, Intel Xeon).", "r²SCAN+rVV10 relaxations in our DFT code, where the defect's forms at the wall's places differed, from each other's (265 atoms): 3,421 s on 16 vCPUs (Intel Xeon).", "a search by the learned potential PET-MAD for forms of the defect with one anion moved far, and r²SCAN+rVV10 relaxations in our DFT code of any low ones, 6 runs: 165 to 315 s each on 16 vCPUs (AMD EPYC, Intel Xeon).", "r²SCAN+rVV10 elastic bands of one step of the wall, in our DFT code, with starts or steps proposed by the learned potential PET-MAD, 2 runs (265 atoms): 6,352 to 6,784 s each on 16 vCPUs (AMD EPYC, Intel Xeon).", "r²SCAN+rVV10 single points in our DFT code, with a search for lower electronic states, 2 runs (264 to 265 atoms): 2,126 to 5,052 s each on 16 vCPUs (AMD EPYC, Intel Xeon).", "r²SCAN relaxation of the unit cell in our DFT code, with starts or steps proposed by the learned potential PET-MAD, and its Berry phases (12 atoms): 61 s on 8 vCPUs (AMD EPYC).", "r²SCAN single points in our DFT code, with a search for lower electronic states, 2 runs (264 to 265 atoms): 1,973 to 4,346 s each on 16 vCPUs (AMD EPYC).", "PBEsol relaxation of the unit cell in our DFT code, with starts or steps proposed by the learned potential PET-MAD, and its Berry phases (12 atoms): 63 s on 8 vCPUs (AMD EPYC).", "PBEsol single points in our DFT code, with a search for lower electronic states, 2 runs (264 to 265 atoms): 509 to 957 s each on 16 vCPUs (AMD EPYC).", "LDA relaxation of the unit cell in our DFT code, with starts or steps proposed by the learned potential PET-MAD, and its Berry phases (12 atoms): 55 s on 8 vCPUs (AMD EPYC).", "LDA single points in our DFT code, with a search for lower electronic states, 2 runs (264 to 265 atoms): 508 to 1,313 s each on 16 vCPUs (AMD EPYC, Intel Xeon 6975P-C).", "HSE06 relaxation of the unit cell in our DFT code, with starts or steps proposed by the learned potential PET-MAD (12 atoms): 63 s on 8 vCPUs (AMD EPYC).", "HSE06 single points in our DFT code, with a search for lower electronic states, 2 runs (264 to 265 atoms): 263 to 368 s each on one H100."]}